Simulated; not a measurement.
{"formula": "BaGdCuO2(BO3)", "space_group": "P4bm", "property": "refractive index and optical absorption", "method": {"name": "r²SCAN by independent particles, moved to HSE06's gap, without excitons, local fields, phonons or spin–orbit coupling", "program": "dft", "known_error": "We have no test on magnets, and in our tests on 54 other crystals with direct gaps over 1.2 eV, it missed the refractive index measured below the gap by 3% on average."}, "notes": ["The onsets share the error of HSE06's gap. In our tests on 44 magnetic insulators of 3d metals, HSE06 missed the measured gap, mostly an edge of absorption, by 0.7 eV on average, and was usually too wide.", "The remaining notes are on the crystal's structure and ground state.", "r²SCAN can choose the wrong magnetic order, or give one to a crystal that really has none."], "caution": "Some of these results are doubtful; see the notes after them.", "structure": {"cell": {"a": 5.465, "c": 7.451}, "sites": [["Ba", "2a", 0, 0, 0], ["Gd", "2a", 0, 0, 0.4924], ["Cu", "2b", 0.5, 0, 0.2777], ["B", "2b", 0.5, 0, 0.7529], ["O", "2b", 0.5, 0, 0.9387], ["O", "4c", 0.157, 0.657, 0.6641], ["O", "4c", 0.2524, 0.7524, 0.2922]], "relaxed_in": "r²SCAN", "starting_structure": "a calculated one from the Materials Project"}, "values": {"refractive_index_at_long_wavelengths": 2.03, "electronic_permittivity": 4.14, "refractive_index_at_589_nm": 2.12, "refractive_index_at_589_nm_by_polarisation": {"across c": 2.23, "along c": 1.87}, "birefringence_at_long_wavelengths": 0.266, "birefringence_at_589_nm": 0.357, "abbe_number": 14, "onset_of_direct_absorption_at_1_per_μm_eV": 3.74, "onset_above_band_gap_eV": 0.84, "onset_of_direct_absorption_at_10_per_μm_eV": 3.74, "direct_absorption_at_589_nm_per_μm": 0, "efficiency_of_an_ideal_solar_cell_0.5_μm_thick_by_direct_absorption_percent": 0.3}, "ground_state": {"method": "r²SCAN", "program": "dft", "energy_above_hull_meV_per_atom": 0, "magnetic_order": "antiferromagnetic", "kind_of_order_is_decided_in_this_method": false}, "notes_on_the_results": {"notes": ["Every transition is moved up by 2.37 eV, which makes the least direct gap 3.74 eV, as in HSE06. The band gap in HSE06 is 2.90 eV, and without phonons nothing is absorbed between the two.", "The transition across r²SCAN's least direct gap, at A, is forbidden or nearly so: its Kane energy 2|p|²/m is under 0.01 eV. No transition at that point up to 3.0 eV higher has a mean Kane energy of 1 eV. But absorption is strong just above that gap, so the transition across the least direct gap doesn't describe the edge.", "Some polarisation reaches 1 per μm at 3.74 eV, and at 4.90 eV all of them do, a spread of 1.16 eV. By axis, it is first reached at 3.74 eV across c and 4.90 eV along c.", "Up to 11 eV, the mean ε₂, smoothed by 0.1 eV, has peaks of 8.8 at 3.9 eV and 1.3 at 7.3 eV.", "Sunlight (AM1.5G) offers 2.5 mA/cm² above the band gap of 2.90 eV, of which a film 500 nm thick on a mirror, with no reflection at its front, absorbs 0.1 by direct transitions. With only the radiative loss of a perfect absorber with that gap, a film's efficiency would be 0.3%. With so indirect a gap a real film also absorbs with a phonon's help, as silicon does, and could be far more efficient. That is as uncertain as the absorption near the edge.", "The shift exceeds the gap that it corrects, so the strength of the absorption near the edge is uncertain. Where that absorption is strong, the index is uncertain too, even at long wavelengths. In a magnet one shift for all transitions is crude, and those within an ion's own shell, which colour many such crystals, are missing. Local fields, which are strong in a molecule or a molecular ion, would lower the index most along its bonds, and can halve the birefringence. r²SCAN misplaces the f levels of Gd, so the transitions from or to them are unreliable.", "The order of its spins splits polarisations that the given structure makes alike, so the spread of the onsets is unsure, and the birefringence may owe something to that order.", "The remaining notes are on the crystal's structure and ground state.", "The magnetic order is undecided, since the lowest states are too close to rank with confidence.", "Without a U, the gap in r²SCAN of a compound with moments on an open d shell can be several times too narrow."]}, "run_times": {"this_property": ["HSE06 single point with band energies (18 atoms, 32 k-points, bands at 2 k-points, spin-polarised): 51 s on 16 vCPUs (AMD EPYC).", "r²SCAN single point with independent-particle optics (18 atoms, 245 k-points, 165 bands, k·p interpolation between the k-points, spin-polarised): 5.5 min on 4 vCPUs (AMD EPYC 9R45).", "r²SCAN single point with independent-particle optics (18 atoms, 245 k-points, 1 k-point for the optics, 57 empty bands, spin-polarised): 4.3 min on 4 vCPUs (AMD EPYC 9R45).", "Together these used 53 vCPU-minutes."]}}